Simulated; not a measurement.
{"property": "capture of carriers at a defect's level", "host": "zinc-blende GaAs", "formula": "GaAs", "space_group": "F-43m", "defect": "Cu on a site of Ga", "symbol": "Cu_Ga", "level": "(0/-1)", "series": ["Capture at the levels of Cu_Ga in zinc-blende GaAs", "Capture at the (0/-1) level of Cu_Ga in zinc-blende GaAs, alone and with a neighbouring defect", "Capture at the (0/-1) level of defects on a site of Ga in zinc-blende GaAs", "Capture at the (0/-1) level of Cu on a cation's site, in several hosts"], "method": "Every value is calculated by DFT, and not measured, in our plane-wave PAW DFT code. Each is under its method's name: the screened hybrid HSE06; DD-r²SCAN, which is r²SCAN with a share of 1/ε∞ = 0.086 of unscreened exact exchange; the middle-range hybrid HISS; or plain r²SCAN, whose gap is too narrow. The cell has 216 sites, on r²SCAN's lattice, with one mean-value k-point and smooth cutoffs centred on 360 eV (HSE06 and HISS) and 450 eV (DD-r²SCAN and r²SCAN). The defect's runs and the band edges take large frozen cores for As. Each charge's start came from a search of many sites, shapes and spins in r²SCAN and HSE06, on an earlier build. HSE06 relaxed those starts. To find two states that a downhill path joins, one charge's structure is then given the other charge and relaxed. Each method relaxed both states at those spins, and followed each along the line through the minima, with closed shells kept unpolarised. Lower electronic states were searched for at both minima's structures, and not at the other points. The points take a looser SCF tolerance than the default, which moved a test's energy by under 0.2 meV. Where the carrier leaves its orbital on the defect, the difference of the two curves is extended as a straight line. Levels have Kumagai and Oba's correction (Phys. Rev. B 89, 195205), and count from that method's own band edges. The ions beyond the cell are added, as a second vibration that a point charge displaces, to the relaxation energies, Huang–Rhys factors, light, barriers and cross-sections. Cross-sections follow Alkauskas, Yan and Van de Walle (Phys. Rev. B 90, 075202), on each method's anharmonic curves. All take HSE06's electron–phonon coupling with the bands within 26 meV of the edge, uncorrected for the cell's charge, and a point charge's Sommerfeld factor at HSE06's harmonic mean mass. That analysis is by our own code. There is no spin–orbit coupling, dispersion term, vibrational entropy or narrowing of the gap by vibrations.", "lab_check": {"result": "This kind missed most of the marks that were set before it was compared with measurements. Only its levels passed. The figures are HSE06's, mostly for Si, Ge and GaN, and no gate oxide or silicon nitride was checked.", "levels": "Passed in HSE06 and DD-r²SCAN, and missed in the other two. 55 of 57 were found, and missed by 0.13 eV on average (10% of the gap), and by up to 0.67. DD-r²SCAN's missed by 0.13, HISS's by 0.18 and r²SCAN's by 0.28. Differences within a host missed by 0.14 eV, which is 90% of their mean size, though those over 0.2 eV had the right sign in 93% of pairs. The only three in oxides (Ga₂O₃ and ZnO) were all about 0.4 eV too shallow (34 to 71% of their depth). HSE06's gaps of GaN and AlN are 8% too narrow, and the other hybrids' 5 to 16% too wide. Oxides' gaps may be further off.", "relaxation_energies": "Missed. 20 were too large by 0.17 eV on average (53% of the measured mean), as an offset and not a factor, and the other hybrids' were larger still. In GaN about 0.07 eV of that comes from how the measured ones are defined. Changes within a host were good to 28%, and those over 0.1 eV had the right sign in 96% of pairs. Ten phonon energies were 37% too low, largely as they leave out the ions beyond the cell.", "light": "Missed. All 16 energies were too low, by 0.45 eV on average (17%; DD-r²SCAN's missed by 12% and HISS's by 11%) and by up to 1.3 in ZnO, though changes over 0.2 eV within a host all had the right sign. Ten widths in GaN were within 11% on average, but their order was unreliable.", "cross_sections": "Missed badly. 30 of 44 got a value. The 16 that release under three times their relaxation energy were off by a median factor of 10, and by up to 10⁵. The other 14 were off by a median factor of about 6,000, and by up to 10¹⁰ or more, nearly all too low, as were all 7 at attractive centres.", "barriers": "Missed. The cross-sections' own had a value for only 11, which missed by 0.02 eV on average, or as much as their size. Of the 16 classical barriers on the curves, 8 were under 0.1 eV, and the rest were 0.12 to 2.3 eV. So a high barrier or a small cross-section here doesn't show that the real capture is slow."}, "known_error": "A random sample, of 69 levels of 25 defects, was repeated in HSE06 in a cell about twice as large, at one k-point. In gaps over 2 eV the levels moved by 0.3% of the gap on average, the relaxation energies by 1.5% of their mean and the barriers by 5% of theirs. In narrower gaps those were 1.3%, 7% and 27%, the last mostly in a few cases. Cross-sections typically moved under twofold, but at worst by over 10⁵ (in Ge). By the later, fuller set of those repeats, about one in nine distances between the minima, and one in seven Huang–Rhys factors, moved by 10% or more. Searching 26 crossings in all coordinates changed their barriers by about 20% of their mean, and lowered 5 by over 0.1 eV. In a small cell, VASP's HSE06 repeated 172 sums of the two relaxation energies to 0.3% of their mean in the wider gaps, and to 0.5% in the narrower. In one more it ended in another electronic state, and was 55% higher. A barrier that rests on an extended curve is rough. Searching 61 defects again, with three times the random moves, found a lower state at 7 of their 183 stable charges (4%).", "definitions": "Q is the mass-weighted distance along the straight line from the higher charge's minimum (x = 0) to the lower's (x = 1). A charge's relaxation energy is its energy at the other's structure above its own minimum. Its phonon energy is from the cell's curvature along Q about that minimum, and its Huang–Rhys factor counts the phonons in its relaxation. A barrier on the curves is the least classical energy at which the two states meet, with the carrier at its band's edge. Tunnelling or a crossing off the line can make a real activation energy far lower, and a repulsive centre's field adds to it. Marcus's is (released − λ)²/4λ, for the mean relaxation energy λ, where the two are within twofold. A capture is inverted if it releases more than the final charge's relaxation energy. Light's energies are vertical ones, between the level and that band's edge. They're given where they lie in the gap and both charges keep the carrier on the defect, and don't show that it glows. A width is at half height, for a Gaussian. It takes one vibration along the line for all those in the cell, and so is narrower than they would give wherever soft and stiff ones both take part. A cross-section is for direct capture by many phonons alone, into one final structure, and is the coefficient over √(3kT/m), with the density-of-states mass. It leaves out capture through excited or hydrogen-like states, other vibrations, Auger capture and light, so a real one can be far larger. The carrier is taken to be in its band, though many oxides trap holes by themselves. A host's atom between the sites, with an empty site beside it, has sometimes just swung aside by about 1 Å, with its bonds whole. A small v is a vacancy.", "notes_with_values_in_HSE06_unless_they_name_another_method": ["Some of these results are doubtful; see the notes after them."], "band_gap_eV": {"HSE06": 1.35, "DD-r²SCAN": 1.35, "HISS": 1.72, "r²SCAN": 0.96}, "level_above_valence_band_eV": {"HSE06": 0.2, "DD-r²SCAN": 0.27, "HISS": 0.24, "r²SCAN": 0.18}, "distance_between_the_minima_u½Å": {"HSE06": 1.78, "DD-r²SCAN": 1.58, "HISS": 1.88, "r²SCAN": 1.38}, "longest_move_of_an_atom_Å": {"HSE06": 0.07, "DD-r²SCAN": 0.06, "HISS": 0.07, "r²SCAN": 0.05}, "part_of_each_relaxation_energy_from_ions_beyond_the_cell_eV": 0.01, "states": [{"charge": 0, "net_spin_μB": 2, "structure_in_HSE06": "One Cu lies on a 4-fold site of Ga, with 4 As at 2.35 to 2.40 Å.", "relaxation_energy_eV": {"HSE06": 0.07, "DD-r²SCAN": 0.06, "HISS": 0.09, "r²SCAN": 0.05}, "phonon_energy_meV": {"HSE06": 12, "DD-r²SCAN": 13, "HISS": 14, "r²SCAN": 12}, "Huang_Rhys_factor": {"HSE06": 4.7, "DD-r²SCAN": 4.0, "HISS": 5.9, "r²SCAN": 3.2}}, {"charge": -1, "net_spin_μB": 1, "structure_in_HSE06": "One Cu lies on a 4-fold site of Ga, with 4 As at 2.37 to 2.40 Å.", "relaxation_energy_eV": {"HSE06": 0.08, "DD-r²SCAN": 0.07, "HISS": 0.11, "r²SCAN": 0.06}, "phonon_energy_meV": {"HSE06": 13, "DD-r²SCAN": 14, "HISS": 15, "r²SCAN": 13}, "Huang_Rhys_factor": {"HSE06": 5.4, "DD-r²SCAN": 4.5, "HISS": 6.7, "r²SCAN": 3.4}}], "electron_capture": {"reaction": "Cu_Ga(0) + e⁻ → Cu_Ga(-1)", "centre": "neutral", "energy_released_eV": {"HSE06": 1.15, "DD-r²SCAN": 1.08, "HISS": 1.48, "r²SCAN": 0.78}, "barrier_rests_on_an_extended_curve_in": "HSE06, DD-r²SCAN, HISS and r²SCAN", "barrier_on_the_curves_eV": {"HSE06": "over 2.5", "DD-r²SCAN": "over 2.5", "HISS": "over 2.5", "r²SCAN": 2.11}, "Marcus's_barrier_eV": {"HSE06": "over 2.5", "DD-r²SCAN": "over 2.5", "HISS": "over 2.5", "r²SCAN": "over 2.5"}, "emitted_light_eV": {"HSE06": 1.07, "DD-r²SCAN": 1.01, "HISS": 1.38, "r²SCAN": 0.72}, "its_width_at_0_K_eV": {"HSE06": 0.09, "DD-r²SCAN": 0.09, "HISS": 0.11, "r²SCAN": 0.08}, "absorbed_light_that_frees_the_carrier_eV": {"HSE06": 1.22, "DD-r²SCAN": 1.14, "HISS": 1.57, "r²SCAN": 0.83}, "doubts_on_the_cross_section": "In HSE06 the capture releases over three times its relaxation energy, where one vibration gives far too little, and other routes usually take over. The coupling along the line is very weak, as it is where symmetry forbids it, so other vibrations, or a band just past the edge, may carry the capture.", "direct_multiphonon_cross_section_at_300_K_cm²": {"HSE06": "under 1e-24", "DD-r²SCAN": "under 1e-24", "HISS": "under 1e-24", "r²SCAN": "under 1e-24"}, "in_HSE06": {"coupling_eV_per_u½Å": 0.0002, "coupling_taken_at": "Cu_Ga(-1)", "Sommerfeld_factor_at_300_K": 1.0}}, "hole_capture": {"reaction": "Cu_Ga(-1) + h⁺ → Cu_Ga(0)", "centre": "attractive", "energy_released_eV": {"HSE06": 0.2, "DD-r²SCAN": 0.27, "HISS": 0.24, "r²SCAN": 0.18}, "barrier_rests_on_an_extended_curve_in": "HSE06, DD-r²SCAN, HISS and r²SCAN", "barrier_on_the_curves_eV": {"HSE06": 0.08, "DD-r²SCAN": 0.21, "HISS": 0.07, "r²SCAN": 0.1}, "Marcus's_barrier_eV": {"HSE06": 0.05, "DD-r²SCAN": 0.16, "HISS": 0.05, "r²SCAN": 0.08}, "emitted_light_eV": {"HSE06": 0.13, "DD-r²SCAN": 0.21, "HISS": 0.14, "r²SCAN": 0.13}, "its_width_at_0_K_eV": {"HSE06": 0.08, "DD-r²SCAN": 0.08, "HISS": 0.09, "r²SCAN": 0.07}, "absorbed_light_that_frees_the_carrier_eV": {"HSE06": 0.28, "DD-r²SCAN": 0.34, "HISS": 0.34, "r²SCAN": 0.24}, "direct_multiphonon_cross_section_at_300_K_cm²": {"HSE06": 4.9e-14, "DD-r²SCAN": 2.1e-15, "HISS": 5.5e-14, "r²SCAN": 2.7e-14}, "its_range_among_the_hybrids_in_decades": 1.4, "in_HSE06": {"coupling_eV_per_u½Å": 0.028, "coupling_taken_at": "Cu_Ga(0)", "Sommerfeld_factor_at_300_K": 4.5, "coefficient_at_300_K_cm³_per_s": 7.5e-07, "cross_section_cm²": {"150 K": 2.7e-14, "450 K": 6.6e-14}, "its_activation_energy_near_300_K_eV": 0.02}}, "agreement_between_methods": {"the_level_lies": {"in the gap's lower half": "HSE06, DD-r²SCAN, HISS and r²SCAN"}, "the_lower_barrier_on_the_curves_is": {"the hole's": "HSE06, DD-r²SCAN, HISS and r²SCAN"}, "the_electron's_capture_is": {"inverted": "HSE06, DD-r²SCAN, HISS and r²SCAN"}, "the_hole's_capture_is": {"inverted": "HSE06, DD-r²SCAN, HISS and r²SCAN"}, "range_of_λ_among_the_hybrids_as_percent_of_its_mean": 43}, "atoms_in_HSE06": {"orbital_that_takes_the_carrier": "By Löwdin's projections at x = 0.5 and one k-point, which can make like atoms differ, it has 16% on As2 (mostly p), 14% on As3 (mostly p) and 10% on Cu1 (mostly d), and 22% on the half of the atoms that is furthest from the defect.", "bonds_and_near_distances_that_change_most_Å_from_0_to_-1": ["Ga2–As2 2.459 → 2.418", "As3–Ga1 2.459 → 2.418", "As2–Cu1 2.398 → 2.373", "As3–Cu1 2.398 → 2.374", "As1–Cu1 2.354 → 2.377", "As5–Ga2 2.473 → 2.452"], "columns": "atom | place at x = 0, in Å from the defect's middle | move to x = 1, in Å | moments at x = 0 and 1, in μB | Bader charges likewise", "nearest_atoms": ["Cu1 | 0.00 0.00 0.00 | 0.01 -0.05 0.01 | 0.29 0.23 | 0.22 0.23", "As1 | -1.36 1.36 -1.36 | 0.01 0.00 0.01 | 0.04 0.02 | -0.74 -0.74", "As2 | -1.32 -1.42 1.41 | -0.03 0.05 0.03 | 0.20 0.05 | -0.66 -0.72", "As3 | 1.41 -1.42 -1.32 | 0.04 0.06 -0.02 | 0.20 0.07 | -0.66 -0.71", "As4 | 1.42 1.32 1.42 | 0.00 -0.01 -0.02 | 0.19 0.20 | -0.66 -0.64", "Ga1 | 2.82 -0.03 -2.78 | 0.04 -0.03 -0.03 | 0.02 0.00 | 0.80 0.81", "Ga2 | -2.78 -0.03 2.82 | -0.04 -0.04 0.03 | 0.02 0.00 | 0.80 0.81", "As5 | -4.21 -1.44 4.26 | -0.03 -0.01 0.03 | 0.04 0.00 | -0.80 -0.82"]}, "curves_in_HSE06": {"columns": "x | Q in u½Å | the cell's energy in eV above its own minimum, of Cu_Ga(0) | of Cu_Ga(-1). Brackets mark a point that the curve leaves out, as one charge's electrons are changing their state there or before it, and a dash one that wasn't obtained.", "points": ["-6.82 | -12.15 | 2.577 | –", "-4.92 | -8.76 | 1.385 | –", "-3.21 | -5.71 | 0.598 | –", "-1.60 | -2.85 | 0.149 | (0.223)", "0.00 | 0.00 | 0.000 | 0.066", "0.25 | 0.45 | 0.003 | 0.037", "0.50 | 0.89 | 0.014 | 0.017", "0.75 | 1.34 | 0.030 | 0.004", "1.00 | 1.78 | 0.052 | 0.000", "2.45 | 4.36 | (0.290) | 0.140", "3.99 | 7.11 | (0.780) | 0.599", "5.58 | 9.94 | – | 1.394", "7.28 | 12.97 | – | 2.587"]}, "host_crystal": {"primitive_cell_Å": ["2.8340 -2.8341 0.0000", "-2.8340 0.0000 -2.8340", "2.8340 2.8341 0.0000"], "supercell_matrix": [[3, 6, 3], [3, 0, 3], [3, 0, -3]], "nearest_image_Å": 17, "means_over_directions_in_r²SCAN": {"optical_permittivity": 11.67, "static_permittivity": 13.6, "mean_longitudinal_optical_phonon_meV": 36}, "masses_of_one_band_and_valley_in_HSE06": {"electron": {"density_of_states": 0.061, "harmonic_mean": 0.061}, "hole": {"density_of_states": 0.58, "harmonic_mean": 0.13}}}, "notes_on_the_results": {"notes_with_values_in_HSE06_unless_they_name_another_method": ["In r²SCAN the carrier's orbital reaches across much of the cell, so its values may depend on the cell's size.", "In this host bonds that should be equal can come out slightly unequal. "]}, "run_times": ["HSE06 relaxation and search for lower electronic states in our DFT code, 3 runs (216 atoms): 44 to 107 s each on one H100.", "HSE06 in our DFT code: both charges' relaxations, the points of both curves, and the searches for lower electronic states (216 atoms): 524 s on one H100.", "HSE06 relaxation of the perfect supercell, and band edges in the primitive cell, in our DFT code (216 atoms): 17 s on one H200.", "HSE06 electron–phonon couplings with the band edges in our DFT code (216 atoms): 390 s on one H100.", "DD-r²SCAN in our DFT code: both charges' relaxations, the points of both curves, and the searches for lower electronic states (216 atoms): 932 s on one H100.", "DD-r²SCAN relaxation of the perfect supercell, and band edges in the primitive cell, in our DFT code (216 atoms): 23 s on one H100.", "HISS in our DFT code: both charges' relaxations, the points of both curves, and the searches for lower electronic states (216 atoms): 763 s on one H100.", "HISS relaxation of the perfect supercell, and band edges in the primitive cell, in our DFT code (216 atoms): 28 s on one H200.", "r²SCAN in our DFT code: both charges' relaxations, the points of both curves, and the searches for lower electronic states (216 atoms): 3,703 s on 32 vCPUs (AMD EPYC 9755).", "r²SCAN relaxation of the perfect supercell, and band edges in the primitive cell, in our DFT code (216 atoms): 41 s on 32 vCPUs (AMD EPYC)."]}